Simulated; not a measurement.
{"formula": "KNaGeF6", "space_group": "Pnma", "property": "lattice thermal conductivity", "of": {"temperature_K": 300}, "method": {"name": "harmonic phonons by finite displacements in r²SCAN", "program": "Our DFT code for the forces and phonopy 4.13 for the interpolation, with our own scripts for the force constants and sums", "known_error": "In our tests of r²SCAN, 11 of 136 crystals with a measured structure had an imaginary mode, and in 7 crystals whose lowest mode was at 20i to 73i cm⁻¹, VASP's lay within 9 cm⁻¹ of it."}, "notes": ["Wavevectors q are in the reciprocal axes of the conventional cell.", "The remaining notes are on the crystal's structure and ground state.", "The gap of a halide in r²SCAN is typically 25 to 35% too narrow, by our tests."], "caution": "Some of these results are doubtful; see the notes after them.", "structure": {"cell": {"a": 9.57, "b": 5.539, "c": 9.686}, "sites": [["K", "4c", 0.0226, 0.25, 0.1733], ["Na", "4c", 0.3718, 0.25, 0.9565], ["Ge", "4c", 0.2321, 0.25, 0.5818], ["F", "4c", 0.1028, 0.25, 0.4429], ["F", "4c", 0.3579, 0.25, 0.7197], ["F", "8d", 0.132, 0.0155, 0.6617], ["F", "8d", 0.1718, 0.5192, 0.9908]], "relaxed_in": "r²SCAN", "starting_structure": "a calculated one from the Materials Cloud three-dimensional crystals database, as copied in the data set Massive Atomic Diversity"}, "values": {"conductivity_W_per_m_K": null}, "ground_state": {"method": "r²SCAN", "program": "our DFT code", "energy_above_hull_meV_per_atom": 13, "magnetic_order": "none"}, "notes_on_the_results": {"notes": ["No conductivity was calculated, since the Boltzmann equation needs every phonon to be real.", "There are imaginary modes at 8 of the 8 wavevectors that were calculated. The lowest calculated mode is 59i cm⁻¹ at q = (1/2, 0, 0). It has 96% of its kinetic energy on F. F moves furthest. So the crystal would distort at 0 K, unless zero-point motion prevents it. Heat can make such a structure stable, which harmonic phonons can't show."]}, "run_times": {"this_property": ["Our DFT code, r²SCAN single point (36 atoms, 16 k-points): 23 s on 4 vCPUs (AMD EPYC).", "Our DFT code, r²SCAN single point, 138 runs: from 7 s (36 atoms, 16 k-points) to 29 s (72 atoms, 8 k-points) on 16 vCPUs, summing to 36 min.", "Our DFT code, r²SCAN DFPT permittivity and Born charges with their ground state (36 atoms, 16 k-points, further k-points of its own for the field's response): 23 s on 16 vCPUs (AMD EPYC).", "phonopy, phonon spectrum and thermal properties from given force constants (36 atoms): 17 s on 4 vCPUs (Intel Xeon).", "phonopy, phonon density of states from given force constants (36 atoms): 2 s on 4 vCPUs (Intel Xeon).", "Together these used 9.8 vCPU-hours."]}}